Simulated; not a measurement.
{"formula": "Ca3Hf2TaN6", "space_group": "C2/m", "property": "Bader charges", "method": {"name": "r²SCAN, with Bader's analysis of the density", "program": "our DFT code", "known_error": "In our tests on over 100 crystals, our DFT code's and VASP's mean charges of an element differed by 0.01 e in the median, and by about 0.3 e at most, in perchlorates, where our DFT code's match a calculation with all the electrons."}, "notes": ["Sites are numbered by element in the order of the structure's list, and are given only where an element's atoms differ by 0.05 e or more.", "A Bader charge is not an oxidation state: in a salt it's usually smaller, and in an alloy it also counts how the atoms share the space.", "Our own script averages the atoms' charges, and gives any maximum of the density on a bond between two like atoms of a non-metal or metalloid to those atoms.", "Electrons between the atoms, as in an electride, count as an atom's unless the density has a maximum there.", "The values leave out spin–orbit coupling."], "structure": {"cell": {"a": 14.521, "b": 3.238, "c": 6.705, "beta": 106.02}, "sites": [["Ca", "2a", 0, 0, 0], ["Ca", "4i", 0.3336, 0, 0.6664], ["Hf", "4i", 0.3337, 0, 0.166], ["Ta", "2c", 0, 0, 0.5], ["N", "4i", 0.154, 0, 0.5977], ["N", "4i", 0.1744, 0, 0.0635], ["N", "4i", 0.494, 0, 0.2778]], "relaxed_in": "r²SCAN", "starting_structure": "a calculated one from the Alexandria database"}, "values": {"mean_charges_e": {"Ca": 1.4, "Hf": 2.32, "Ta": 2.42, "N": -1.88}, "charges_of_unlike_sites_e": {"N1": -1.87, "N2": -1.91, "N3": -1.85}, "mean_basin_volumes_Å3": {"Ca": 11.4, "Hf": 10.7, "Ta": 10.7, "N": 14.2}}, "ground_state": {"method": "r²SCAN", "program": "our DFT code", "energy_above_hull_meV_per_atom": 0, "magnetic_order": "none"}, "notes_on_the_results": {"notes": ["The remaining notes are on the crystal's structure and ground state.", "The ground state's Fermi level lies about 1.2 eV above a gap of about 0.6 eV, with 1 electron between them for every 12 atoms."]}, "run_times": {"this_property": ["Our DFT code, r²SCAN single point with Bader charges (12 atoms, 600 k-points): 17 s on 16 vCPUs (AMD EPYC)."]}}